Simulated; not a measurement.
{"formula": "MgInMoF6", "space_group": "P-31c", "property": "orbital make-up of the electronic states", "method": {"name": "r²SCAN+U (U = 2.7 eV on Mo), with Löwdin's projections of the states", "program": "our DFT code", "known_error": "In our tests on eleven compounds of Cr to Ni, VASP's U, which acts on other orbitals than our DFT code's, gave the d states 1 to 9 points more of the valence edge, in one made the lowest empty state another band's, and moved the d states' centre up by up to 0.4 eV and the anion's p down by up to 0.6 in the five where those were compared, while another choice of orbitals often changes a share by 10 to 60% of itself."}, "notes": ["Our DFT code projects the states on free atoms' orbitals, made orthogonal by Löwdin's method, and our own script averages over energy, so counts and shares are approximate.", "A shell's centre is the mean energy of the middle 80% of its filled states, over all its element's atoms, and its marks are the means around their 10% and 90% points. Its count includes its share of the bonds, so a formally empty shell has one too.", "What a shell has below the lowest energy that is counted, as in the 2s bands of N, O and F, is left out, so its count can be short.", "Energies are from the valence-band top, and states are counted down to −12 eV, or −17 for In 5s. A shell may have gaps between its marks, so its centre is a mean and needn't be a level. Weight in a distant band can pull a mark far out, and the centre too.", "The U lowers the filled states of the shell that it acts on and raises the empty ones, so these figures depend on its size.", "The shares of the highest filled and the lowest empty state are means over any states that are degenerate with them. Those within 0.3 eV can differ, since a flatter band nearby can outweigh that state.", "The rest of the states lies in shells that aren't named, such as most elements' outer s, or in no orbital, as between the atoms. Most metals' empty p shells aren't projected on, so their neighbours' counts and shares take in part of that weight.", "These states are calculated without spin–orbit coupling, which would split In 5p.", "The remaining notes are on the crystal's structure and ground state.", "The gap in r²SCAN+U may be too narrow, but a U on Mo or W can also open a gap in a crystal that is really a metal.", "r²SCAN+U can choose the wrong magnetic order, or give one to a crystal that really has none."], "caution": "The crystal's structure or ground state is in some doubt; see the notes after the results.", "structure": {"cell": {"a": 5.454, "c": 11.801}, "sites": [["Mg", "2c", "1/3", "2/3", 0.25], ["In", "2b", 0, 0, 0], ["Mo", "2d", "2/3", "1/3", 0.25], ["F", "12i", 0.0101, 0.3722, 0.1595]], "relaxed_in": "r²SCAN+U (U = 2.7 eV on Mo)", "starting_structure": "a calculated one from the Alexandria database"}, "values": {"filled_shells": {"In 5s": {"electrons_per_atom": 1.9, "centre_eV": -1.19, "lower_mark_eV": -5.3, "upper_mark_eV": -0.3}, "In 5p": {"electrons_per_atom": 0.3, "centre_eV": -4.88, "lower_mark_eV": -6.1, "upper_mark_eV": -2.6}, "Mo 4d": {"electrons_per_atom": 3.9, "centre_eV": -2.79, "lower_mark_eV": -6.3, "upper_mark_eV": -0.4}, "F 2p": {"electrons_per_atom": 5.7, "centre_eV": -4.71, "lower_mark_eV": -6.0, "upper_mark_eV": -3.6}}, "shares_within_0.3_eV_of_the_valence_band_top_percent": {"Mo 4d": 37, "In 5s": 30, "F 2p": 29, "the rest": 3}, "shares_within_0.3_eV_of_the_conduction_band_bottom_percent": {"In 5p": 66, "Mo 4d": 17, "F 2p": 4, "the rest": 12}, "shares_of_the_highest_filled_state_percent": {"Mo 4d": 36, "F 2p": 31, "In 5s": 31, "the rest": 2}, "shares_of_the_lowest_empty_state_percent": {"In 5p": 69, "Mo 4d": 13, "F 2p": 3, "the rest": 15}, "other_spins_edge_below_the_valence_band_top_eV": 0.42, "other_spins_edge_above_the_conduction_band_bottom_eV": 0.17, "top_and_bottom_have_opposite_spins": false}, "ground_state": {"method": "r²SCAN+U", "program": "our DFT code", "energy_above_hull_meV_per_atom": 72, "magnetic_order": "ferromagnetic", "kind_of_order_is_decided_in_this_method": false}, "notes_on_the_results": {"notes": ["The remaining notes are on the crystal's structure and ground state.", "The lowest calculated mixture of competing phases rests on the fitted energy of Mo, with which that metal's compounds are usually off by 0.1 eV for each of its atoms, and seldom by over 0.3. Alloys and other metal-rich compounds of Mo are left out in r²SCAN+U, and one of them might lower the mixture.", "The magnetic order is undecided, since the lowest states are too close to rank with confidence.", "The gap depends on the order: in r²SCAN+U and on the same k-points, another state, with opposed spins and no net moment, has a gap that is 0.20 eV wider."]}, "run_times": {"this_property": ["Our DFT code, r²SCAN+U single point with density of states (18 atoms, 108 k-points, 720-point k-mesh for the density of states, spin-polarised): 45 s on 16 vCPUs (AMD EPYC)."]}}